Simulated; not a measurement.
{"material": "amorphous Ni₅₂Si₂₉Nb₁₉", "nominal_atomic_percent": {"Nb": 19.0, "Ni": 52.0, "Si": 29.0}, "how_its_cells_were_made": "The learned potential PET-MAD-S 1.6 cooled 6 melts of about 100 atoms (starting temperature 1900 to 2300 K) at 21 to 26 K/ps, with its pressure corrected to DFT's, to 45% of their starting temperature, and then to 300 K in a few ps. VASP, in r²SCAN at one k-point, without spin, then relaxed each glass's atoms and volume at 0 K. So fast a quench leaves more disorder than a real glass has, and the composition may really crystallise or unmix.", "cell": "Number 6 of 6. One cell's values scatter about the glass's.", "atoms_in_the_cell": {"Nb": 20, "Ni": 54, "Si": 30}, "structure": {"method": "A learned potential's quench, relaxed in r²SCAN by VASP.", "cubic_cell_side_angstrom": 10.897, "positions_angstrom": {"Nb": [[7.82, 9.93, 7.0], [1.78, 5.97, 6.66], [1.96, 4.54, 0.4], [7.25, 1.46, 8.39], [1.77, 3.5, 4.66], [6.26, 3.25, 0.04], [4.69, 6.66, 3.05], [0.76, 9.9, 1.41], [8.76, 5.67, 0.06], [0.28, 6.17, 4.24], [3.41, 0.27, 1.59], [9.73, 1.08, 1.93], [7.21, 4.6, 5.2], [3.55, 1.24, 4.54], [7.1, 8.69, 4.14], [4.98, 5.77, 7.46], [0.02, 5.11, 9.06], [7.17, 8.03, 0.72], [8.97, 8.01, 9.12], [3.27, 10.18, 6.57]], "Ni": [[10.44, 1.0, 10.36], [1.34, 8.5, 6.03], [0.82, 0.49, 8.1], [0.59, 7.06, 10.57], [6.54, 4.04, 2.69], [4.97, 2.12, 2.11], [2.54, 8.76, 10.41], [8.61, 3.45, 1.34], [9.68, 0.97, 6.62], [2.71, 2.87, 2.42], [3.64, 6.7, 0.7], [9.33, 7.27, 2.76], [1.38, 2.57, 9.47], [3.28, 8.07, 7.85], [3.27, 0.99, 8.75], [8.3, 0.22, 4.28], [6.02, 2.28, 4.37], [6.43, 6.02, 9.77], [2.41, 7.44, 4.05], [3.57, 2.46, 0.01], [7.34, 10.44, 1.97], [7.16, 6.39, 3.04], [8.7, 3.32, 9.78], [0.72, 3.41, 7.04], [2.33, 5.28, 2.85], [9.45, 8.92, 5.06], [8.69, 6.51, 4.98], [0.94, 0.24, 5.43], [8.69, 3.39, 7.18], [5.96, 6.65, 5.22], [6.44, 8.2, 8.72], [8.41, 5.75, 8.11], [8.4, 2.7, 3.72], [6.09, 3.22, 6.74], [10.79, 5.51, 1.57], [10.01, 3.9, 4.96], [0.06, 3.38, 2.7], [4.3, 4.45, 1.48], [5.54, 8.74, 6.47], [5.93, 0.1, 5.64], [0.38, 8.6, 3.53], [2.6, 6.2, 9.29], [0.19, 9.46, 9.74], [4.39, 9.32, 4.21], [3.64, 3.54, 6.49], [9.04, 9.97, 0.24], [4.76, 3.08, 8.76], [10.07, 7.43, 6.91], [3.12, 8.68, 2.07], [4.96, 9.55, 10.72], [1.24, 1.83, 0.93], [3.67, 5.44, 5.04], [7.81, 1.17, 0.01], [5.29, 10.45, 8.28]], "Si": [[2.63, 4.1, 8.46], [10.06, 5.23, 6.62], [1.8, 0.21, 10.23], [9.28, 9.54, 2.75], [7.16, 1.81, 2.13], [2.2, 1.71, 6.75], [4.53, 7.53, 9.65], [10.61, 9.71, 6.99], [9.88, 7.98, 0.75], [7.48, 7.37, 6.78], [3.82, 7.58, 5.72], [5.17, 0.94, 10.2], [8.96, 4.9, 3.06], [10.55, 3.3, 0.21], [5.32, 9.15, 2.05], [4.41, 3.79, 3.76], [5.69, 0.21, 3.4], [9.36, 10.72, 8.88], [6.19, 5.66, 1.1], [2.21, 9.87, 3.91], [4.37, 4.96, 10.1], [10.26, 1.69, 4.52], [7.71, 1.8, 5.79], [7.09, 10.06, 9.83], [1.05, 7.83, 8.44], [10.2, 2.29, 8.48], [1.28, 1.16, 3.11], [1.52, 7.16, 1.74], [4.73, 1.45, 7.01], [6.93, 4.15, 8.55]]}}, "density": {"method": "The volume that VASP's r²SCAN gave after the learned potential's quench.", "known_error": "Against 31 measured amorphous metals it was 3% high on average, and its root-mean-square error in a change was 9%.", "g_per_cm3": 7.53}, "resistivity": {"method": "Calculated by the Kubo–Greenwood formula, in r²SCAN without spin, by our plane-wave PAW DFT code, at 500 eV on a shifted 3×3×3 mesh. The formula's delta function is broadened to a half-width of 0.1 eV at 1/e of its height. The conductivity is averaged over the axes. The structure is VASP's relaxed one, with no thermal motion, so the temperature enters only by the Fermi function. Spin–orbit coupling, localisation beyond the cell, and a real sample's impurities, voids and surfaces are left out.", "known_error": "It narrowly missed our bar on 93 measured amorphous metals with under 40% of Mn, Fe and Co. It was about 10% low on average, and the root-mean-square error of the logarithm was 26% (32% among films), against 53% for one constant. By a split made afterwards, the 71 that are based on transition metals give 21% against 28%, with 83% of clearly different pairs in the right order, where our bar is 85%. All ten that measure over 300 µΩ cm came out at 0.4 to 0.7 of that. Only one of the 93 held nitrogen, and none was a boride or phosphide of an early transition metal.", "cautions": ["Some of these results are doubtful; see the notes after them."], "at_300_k_microohm_cm": 202.0, "at_other_broadenings_microohm_cm": {"0.05 eV": 230.0, "0.2 eV": 196.0, "0.4 eV": 190.0}, "notes_on_the_results": {"cautions": ["In this cell, the program found no broadening at which the conductivity is level at 300 K.", "The ten checked alloys that were calculated at over 200 µΩ cm came out at 0.5 to 1.4 of their measured values, and mostly too low."]}}, "density_of_states": {"method": "Our sums over the same levels, in r²SCAN without spin, by our plane-wave PAW DFT code, each broadened by exp(−x²/s²) with s = 0.15 eV, and counting both spins.", "known_error": "It wasn't checked against measurements. A measured Sommerfeld coefficient is larger than the bare one, by the electrons' coupling to vibrations and spins.", "at_the_fermi_level_per_ev_and_atom": 0.58}, "run_times": ["r²SCAN ground state and Kubo–Greenwood sums in our DFT code (104 atoms): 178 s on 16 vCPUs (AMD EPYC)."]}